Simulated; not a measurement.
{"formula": "Ca4Al2Si2O11", "space_group": "C2", "property": "point defect", "of": {"defect": "P on Si's site"}, "method": {"name": "r²SCAN supercell at one k-point, searched from several starting structures in PBEsol, corrected for its size, and set against HSE06's band edges", "program": "VASP 6.6.1, with our DFT code for the band edges and the permittivity, and pydefect 0.10.1 for the correction"}, "notes": ["Charges from +1 to −3 were calculated, in a supercell of 76 atoms whose images lie 10.4 Å apart. There, at one mean-value k-point, away from Γ, VASP relaxed 20 defect structures with PBEsol, and then, with r²SCAN, the best at each charge that the defect held. A relaxation stops, often at its first step in the second functional, once it is predicted to gain under 4 meV more in the first or 8 meV in the second, and that gain is counted. One that runs out of steps may have up to 50 meV left. The size correction (after Kumagai and Oba) uses a static permittivity of 11.6 to 19.1 by axis.", "The remaining notes are on the crystal's structure and ground state.", "The gap in r²SCAN is typically 20 to 30% too narrow, by our tests."], "caution": "Some of these results are doubtful; see the notes after them.", "values": {"host_band_gap_eV": 6.57, "stable_charges": [1, -1, -3], "transition_levels": [{"charges": "+1/-1", "above_valence_band_eV": 4.83, "below_conduction_band_eV": 1.74}, {"charges": "-1/-3", "above_valence_band_eV": 5.21, "below_conduction_band_eV": 1.36}], "formation_energy_with_fermi_level_at_valence_band_top_eV": {"+1": -2.79, "-1": 6.88, "-2": 12.37, "-3": 17.3}, "formation_energy_with_fermi_level_in_mid_gap_eV": 0.5, "growth_for_these_energies": {"favours_the_defect": "most", "chemical_potentials_from_elements_at_0_K_eV": {"P": -0.14, "Si": -1.6}, "in_equilibrium_with": ["the phases into which the crystal would decompose, in its place", "solid Ca₂SiO₄ from the Materials Project", "solid Ca₂Al₂SiO₇ from the Materials Project", "solid Ca₅P₈ from the Materials Project", "solid CaAl₂O₄ from the Materials Project", "solid Ca₅SiO₄(PO₄)₂ from the Materials Project"]}, "capture_of_a_carrier": {"charge_before": -3, "captures": "hole", "zero_phonon_line_eV": 4.94, "relaxation_energy_eV": 1.35, "mean_phonon_energy_meV": 69, "huang_rhys_factor": 19.6, "classical_barrier_to_nonradiative_capture_eV": 2.39, "emission_peak_if_radiative_eV": 3.59, "emission_width_at_300_K_eV": 0.77}}, "structure": {"cell": {"a": 9.146, "b": 5.206, "c": 9.125, "beta": 109.52}, "sites": [["Ca", "2a", 0, 0, 0], ["Ca", "2b", 0, 0.5685, 0.5], ["Ca", "4c", 0.2382, 0.5061, 0.2215], ["Al", "4c", 0.1277, 0.507, 0.8793], ["Si", "4c", 0.1095, 0.0157, 0.3389], ["O", "2a", 0, 0.5334, 0], ["O", "4c", 0.0163, 0.7931, 0.7535], ["O", "4c", 0.0203, 0.2893, 0.2812], ["O", "4c", 0.1662, 0.9541, 0.5193], ["O", "4c", 0.2249, 0.2251, 0.9906], ["O", "4c", 0.2483, 0.9957, 0.2622]], "relaxed_in": "r²SCAN", "starting_structure": "a calculated one from the Materials Cloud three-dimensional crystals database, as copied in the data set Massive Atomic Diversity"}, "ground_state": {"method": "r²SCAN", "program": "our DFT code", "energy_above_hull_meV_per_atom": 34, "magnetic_order": "none"}, "notes_on_the_results": {"notes": ["Aligned by the mean electrostatic potential, HSE06's valence-band top lies 0.82 eV below r²SCAN's, and its conduction-band bottom 0.19 eV above r²SCAN's, whose gap is 5.56 eV with the supercell's settings. Unless it is said below, a deep level stays put while those edges move, so its depth changes by that edge's shift.", "The level (+1/−1) takes more than one electron at once (negative U), and there the charge 0 lies 0.15 eV higher with its electron self-trapped (and its self-interaction taken out). The level (−1/−3) takes more than one electron at once (negative U), and there the charge −2 lies 0.27 eV higher.", "At a charge of +1, it has 4 O at 1.50 to 1.56 Å, where Si had 4 O at 1.58 to 1.65 Å. At a charge of −1, it has 3 O at 1.65 to 1.67 Å, where Si had 4 O at 1.58 to 1.65 Å (of which 1 O is now 2.27 Å away), and one O atom has moved 1.2 Å off its site. At a charge of −3, it has 2 O at 1.66 to 1.71 Å, where Si had 4 O at 1.58 to 1.65 Å (of which 2 O are now 2.69 to 2.79 Å away), and lies 1.2 Å off the site, and one O atom has moved 1.3 Å off its site.", "These energies put the crystal 34 meV per atom above its competing phases of other formulas, so it is taken as level with them, which narrows the chemical potentials' range or fixes them.", "At a charge of −3 the defect can capture a hole from the valence-band top, which frees 4.94 eV. The atoms then move, by 2.6 amu^½ Å in mass-weighted distance, and give 1.35 eV to phonons, so the emission peaks at 3.59 eV. Of that relaxation, 0.51 eV is the correction for the cell's size, mostly for the ions' polarisation beyond it. The motion and its forces are only those within the cell. By the forces that set off that motion, the phonons' mean energy is 69 meV, and so the Huang–Rhys factor is 20. That makes the band 0.72 eV wide at half its height in the cold, and 0.77 eV at 300 K. The two states' parabolas cross 2.4 eV up, which is the classical barrier to capture without light. Any error in HSE06's gap passes into these energies. This capture is at the level (−2/−3), 4.94 eV above the valence-band top and 1.63 eV below the conduction-band bottom. That isn't among the levels above, since the state at a charge of −2 misses being stable by 0.27 eV where it comes nearest. In that state, with one unpaired electron and 52% of the atoms' spin on one P, it has 2 O at 1.62 to 1.64 Å, where Si had 4 O at 1.58 to 1.65 Å (of which 2 O are now 2.47 Å away), and lies 0.9 Å off the site, and one O atom has moved 1.1 Å off its site. Stiff modes rule the phonons' mean energy, so the Huang–Rhys factor is a lower bound. The hole is taken from its band's edge, though by this method it first traps itself in this crystal, by 0.83 eV, which would lower the zero-phonon line by as much. In our tests in GaN, this method's emission peaks were 0.15 to 0.9 eV too low.", "With the Fermi level at the valence-band top, the formation energy is 2.20 eV at a charge of 0. By these runs that charge is never stable.", "O₂ is taken as no richer than at 1000 K and 1 bar, and all else is at 0 K. With the Fermi level less than 2.79 eV above the valence-band top, or less than 0.80 eV below the conduction-band bottom, its energy is below zero, so it would form until it had pushed the Fermi level back.", "Only the nearest neighbours are listed, so longer bonds may be left out. HSE06 often makes so wide a gap too narrow, by a few tenths of an eV or, in the widest, by over 2 eV, so levels may lie further from one edge or both than is given, and one just inside the true gap may be missed. The edges' error also passes into the formation energies of charged states, and of those with a shallow or localised carrier."], "on_the_method": {"known_error": "Twenty donors' levels were 0.15 eV from measured ones on average, but the seven deeper than 0.1 eV were 0.4 off and the worst 1.4; formation energies were 0.5 eV off for Schottky and Frenkel pairs, nearly all in halides, and a like calculation of neutral oxygen vacancies was 0.8 eV off."}}, "run_times": {"this_property": ["Our DFT code, r²SCAN single point (19 atoms, 64 k-points): 16 s on 4 vCPUs (AMD EPYC).", "Our DFT code, HSE06 single point with band energies (19 atoms, 24 k-points, bands at 1 k-point): 52 s on 16 vCPUs (AMD EPYC).", "Our DFT code, r²SCAN single point with band energies (19 atoms, 98 k-points, bands at 4 k-points): 20 s on 4 vCPUs (AMD EPYC).", "Our DFT code, r²SCAN DFPT Γ-point phonons, permittivity and Born charges with their ground state (19 atoms, 64 k-points, further k-points of its own for the field's response): 36 s on 16 vCPUs (AMD EPYC).", "pydefect, finite-size charge corrections, 29 runs: 2 to 6 s each on 4 vCPUs, summing to 89 s.", "Its runs, timed or not, include those on the perfect crystal, and any on an element, but not those behind its hull of competing phases."]}}